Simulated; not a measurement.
{"formula": "Yb5Ru2O12", "space_group": "C2/m", "property": "a calculation that gave no result", "of": {"calculation": "a fit to the energies of spin orders", "settings": {"transition": "Curie"}}, "method": {"name": "a fit to the energies of spin orders, for the crystal as relaxed in r²SCAN", "program": "The DFT code for the ground state"}, "notes": ["The remaining notes are on the crystal's structure and ground state.", "r²SCAN binds trivalent Yb too weakly, by about 0.6 eV for each Yb atom beyond its usual error, and divalent YbCl₂ by 0.4, in our tests against measurement. It also puts Yb's filled 4f levels too high, which narrows the gap of a compound of divalent Yb or closes it.", "Beside the open 4f shell of trivalent Ce, Eu or Yb, the gap in r²SCAN usually opens at the 4f levels, and was 4 to 8 times too narrow in our tests on five oxides.", "The magnetic orders were compared without spin–orbit coupling, which is strong on Ru, and can change which is lowest.", "r²SCAN can choose the wrong magnetic order, or give one to a crystal that really has none."], "structure": {"cell": {"a": 12.145, "b": 5.702, "c": 7.242, "beta": 107.61}, "sites": [["Yb", "2a", 0, 0, 0], ["Yb", "4i", 0.3029, 0, 0.1395], ["Yb", "4i", 0.3115, 0, 0.6731], ["Ru", "4h", 0, 0.2357, 0.5], ["O", "4i", 0.0005, 0, 0.304], ["O", "4i", 0.4992, 0, 0.3128], ["O", "8j", 0.1532, 0.2508, 0.0736], ["O", "8j", 0.1654, 0.2598, 0.5841]], "relaxed_in": "r²SCAN", "starting_structure": "a guess, made by putting other elements into another crystal's structure, and relaxing or resizing it with learned potentials"}, "ground_state": {"method": "r²SCAN", "program": "dft", "energy_above_hull_meV_per_atom": 0, "magnetic_order": "ferrimagnetic"}, "notes_on_the_results": {"notes": ["The calculation in r²SCAN gave no ordering temperature. The couplings were to be fitted to the energies of collinear orders. 13 runs were made, in cells of up to 38 atoms, of which 2 are left out, for moments that changed their sizes or directions. The k-meshes have 48 to 100 points. That leaves too few to fix the couplings, so there are no values. Spins that turn over or change size with their order don't follow a Heisenberg model."]}, "run_times": {"this_calculation": ["r²SCAN single point, 13 runs (spin-polarised): from 23 s to 74 s (both of those: 19 atoms, 100 k-points) on 16 vCPUs (Intel Xeon), summing to 9.5 min."]}}